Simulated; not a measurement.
{"formula": "Ni6AlSb", "space_group": "P4/mmm", "property": "electric field gradients and quadrupole couplings", "method": {"name": "r²SCAN", "program": "our DFT code", "known_error": "In our tests on 74 crystals, none a known magnet or with a U, 83 quadrupole couplings lay typically 10% from the measured ones, but small ones can be far off, and in four salts with nearly degenerate d orbitals Fe's Mössbauer splittings were mostly 1.6 to 3 times too large."}, "notes": ["The gradients are for atoms at rest. Vzz is the tensor's principal value of largest size. A coupling is the size of eQVzz/h, for the isotope's tabulated quadrupole moment Q (Stone, IAEA, INDC(NDS)-0833, 2021). A site's number counts its element's sites in the structure's order.", "Spin–orbit coupling is left out, which can move the gradients at and beside Sb. In our tests it moved some heavy elements' by next to nothing, and Bi's in Bi₂Se₃ by over half.", "The gradients are those of the magnetic state, whose order, uneven filling of the orbitals or slight distortion can give a site a gradient or an asymmetry that the structure's symmetry forbids. Where it makes a site's atoms differ, the largest is given. An NQR line leaves out the hyperfine field of that order, which would split it."], "caution": "Some of these results are doubtful; see the notes after them.", "structure": {"cell": {"a": 3.614, "c": 7.193}, "sites": [["Ni", "1a", 0, 0, 0], ["Ni", "1b", 0, 0, 0.5], ["Ni", "4i", 0, 0.5, 0.2389], ["Al", "1c", 0.5, 0.5, 0], ["Sb", "1d", 0.5, 0.5, 0.5]], "relaxed_in": "r²SCAN", "starting_structure": "a calculated one, made by putting other elements into a structure from the Materials Project or the Crystallography Open Database and relaxing it with the learned potential PET-OMat"}, "values": {"sites": {"Ni1": {"Vzz_1e21_V_per_m2": -3.12, "asymmetry": 0.0, "isotope": "61Ni", "quadrupole_coupling_size_MHz": 12.2, "highest_NQR_line_MHz": 6.1}, "Ni2": {"Vzz_1e21_V_per_m2": -5.28, "asymmetry": 0.0, "isotope": "61Ni", "quadrupole_coupling_size_MHz": 20.7, "highest_NQR_line_MHz": 10.3}, "Ni3": {"Vzz_1e21_V_per_m2": -3.94, "asymmetry": 0.16, "isotope": "61Ni", "quadrupole_coupling_size_MHz": 15.5, "highest_NQR_line_MHz": 7.76}, "Al": {"Vzz_1e21_V_per_m2": -0.15, "asymmetry": 0.0, "isotope": "27Al", "quadrupole_coupling_size_MHz": 0.548, "highest_NQR_line_MHz": 0.164}, "Sb": {"Vzz_1e21_V_per_m2": 4.34, "asymmetry": 0.0, "Vzz_axis": "along c", "isotope": "121Sb", "quadrupole_coupling_size_MHz": 57.0, "highest_NQR_line_MHz": 17.1}}}, "ground_state": {"method": "r²SCAN", "program": "our DFT code", "energy_above_hull_meV_per_atom": 9, "magnetic_order": "antiferromagnetic", "kind_of_order_is_decided_in_this_method": false}, "notes_on_the_results": {"notes": ["By Löwdin's projections, Sb's p orbital along the axis of Vzz holds 1.15 electrons, and the two across it 1.19 each on average. These counts move charge from anions to cations, so they compare only between sites with like neighbours, and to about 0.03 electron. In our tests an imbalance of under 0.2 electron followed the gradient poorly.", "The gradient at Ni1, Ni2 and Ni3 is less sure than the known error says. In our repeats of gradients over 0.3 × 10²¹ V/m² that passed our other checks, our DFT code's and VASP's sizes differed by over a quarter at 17 of 48 sites of Ni and 12 of 44 of Ir, against 4% of all others.", "At Ni1, Ni2, Ni3 and Al, a coarser mesh of k-points may change the gradient by up to a quarter, or by 0.04 × 10²¹ V/m² where it is small.", "The remaining notes are on the crystal's structure and ground state.", "The magnetic order is undecided, since the lowest states are too close to rank with confidence. DFT often gives a metal weak moments that the real one lacks, so this one's may not be real."]}, "run_times": {"this_property": ["Our DFT code, r²SCAN single point with electric field gradients, 2 runs (16 atoms, spin-polarised): 32 s (484 k-points) and 46 s (972 k-points) on 16 vCPUs.", "Our DFT code, r²SCAN single point (16 atoms, 484 k-points, spin-polarised): 33 s on 16 vCPUs (AMD EPYC).", "Together these used 30 vCPU-minutes."]}}